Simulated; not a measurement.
{"formula": "KYbW2O8", "space_group": "C2/c", "property": "a calculation that gave no result", "of": "the electronic and static permittivities, Born charges and optical vibrations at Γ", "method": {"name": "the dielectric response, starting from the crystal as relaxed in r²SCANh", "program": "our DFT code", "in_general": "Perturbation theory gives the electronic permittivity and, except in most magnets, the Born charges. Where it can't take the ground state's functional, another stands in. Harmonic vibrations give the ions' part. Against measurements, r²SCAN's electronic permittivity was typically 5% off (HSE06's 2%), at worst 31% high or 66% low, and the top frequency 3%. Across 120 crystals, r²SCAN's static permittivity was typically 4% off below 20, and 21% above. Our DFT code gives the electrons' response and force constants. A repeat uses VASP. Our own scripts take slopes where runs give only forces or Berry phases, impose symmetry and sum rules, find the modes, and apply Gonze and Lee's formulas."}, "notes": ["Its times may leave out other runs that it had begun."], "structure": {"cell": {"a": 10.606, "b": 10.25, "c": 7.481, "beta": 130.79}, "sites": [["K", "4e", 0, 0.2009, 0.25], ["Yb", "4e", 0, 0.7728, 0.25], ["W", "8f", 0.1976, 0.5003, 0.735], ["O", "8f", 0.0224, 0.391, 0.9674], ["O", "8f", 0.1258, 0.0833, 0.6892], ["O", "8f", 0.1915, 0.4242, 0.4434], ["O", "8f", 0.2215, 0.1575, 0.1233]], "relaxed_in": "r²SCANh", "starting_structure": "a calculated one from the Materials Project"}, "notes_on_the_results": {"notes": ["The electrons did not reach self-consistency."]}, "run_times": {"this_calculation": ["Our DFT code, r²SCAN single point (48 atoms, 18 k-points, spin-polarised): 8.1 min on 16 vCPUs (AMD EPYC).", "Our DFT code, r²SCAN single point (48 atoms, 75 k-points, spin-polarised): 29 min on 32 vCPUs (Intel Xeon).", "Our DFT code, r²SCAN relaxation, with its SCF unconverged (48 atoms, 18 k-points, spin-polarised): 97 s on 16 vCPUs (AMD EPYC).", "Our DFT code, r²SCAN relaxation (48 atoms, 18 k-points, spin-polarised, 7 steps): 15 min on 32 vCPUs (Intel Xeon).", "Our DFT code, r²SCAN single point, with its SCF unconverged (48 atoms, 75 k-points, spin-polarised): 5.9 min on 16 vCPUs (AMD EPYC).", "Our DFT code, r²SCAN single point with band energies, with its SCF unconverged, 2 runs (48 atoms, 75 k-points, spin-polarised): 5.8 min (bands at 96 k-points) and 11 min (bands at 38 k-points) on 16 vCPUs.", "Our DFT code, r²SCAN single point with band energies, 2 runs (48 atoms, 75 k-points, spin-polarised): 7.3 min (bands at 96 k-points) and 8.8 min (bands at 38 k-points) on 16 vCPUs.", "Our DFT code, r²SCAN finite-difference Γ-point phonons with their ground state, with its SCF unconverged (48 atoms, 48 k-points, spin-polarised): 9.2 min on 16 vCPUs (AMD EPYC).", "Our DFT code, r²SCAN single point with Berry-phase polarisation (48 atoms, 75 k-points, spin-polarised): 16 min on 16 vCPUs (AMD EPYC).", "Our DFT code, r²SCAN single point with Berry-phase polarisation, with its SCF unconverged, 41 runs (48 atoms, 75 k-points, spin-polarised): 12 to 36 min each on 16 vCPUs, summing to 14 h.", "Together these used 271 vCPU-hours."]}}